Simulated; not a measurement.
{"formula": "Sn2Nb2O7", "space_group": "C2/m", "property": "Bader charges", "method": {"name": "r²SCAN, with Bader's analysis of the density", "program": "our DFT code", "known_error": "In our tests on over 100 crystals, our DFT code's and VASP's mean charges of an element differed by 0.01 e in the median, and by about 0.3 e at most, in perchlorates, where our DFT code's match a calculation with all the electrons."}, "notes": ["Sites are numbered by element in the order of the structure's list, and are given only where an element's atoms differ by 0.05 e or more.", "A Bader charge is not an oxidation state: in a salt it's usually smaller, and in an alloy it also counts how the atoms share the space.", "Our own script averages the atoms' charges, and gives any maximum of the density on a bond between two like atoms of a non-metal or metalloid to those atoms.", "The values leave out spin–orbit coupling.", "The remaining notes are on the crystal's structure and ground state.", "The gap in r²SCAN is typically 20 to 30% too narrow, by our tests."], "structure": {"cell": {"a": 8.043, "b": 7.209, "c": 5.433, "beta": 93.94}, "sites": [["Sn", "4g", 0, 0.2641, 0], ["Nb", "4i", 0.2417, 0, 0.5007], ["O", "2c", 0, 0, 0.5], ["O", "4i", 0.3871, 0, 0.7972], ["O", "8j", 0.1977, 0.3111, 0.7021]], "relaxed_in": "r²SCAN", "starting_structure": "a calculated one from the Alexandria database"}, "values": {"mean_charges_e": {"Sn": 1.49, "Nb": 2.77, "O": -1.22}, "charges_of_unlike_sites_e": {"O1": -1.22, "O2": -1.25, "O3": -1.2}, "mean_basin_volumes_Å3": {"Sn": 20.0, "Nb": 10.2, "O": 13.8}}, "ground_state": {"method": "r²SCAN", "program": "our DFT code", "energy_above_hull_meV_per_atom": 100, "magnetic_order": "none"}, "run_times": {"this_property": ["Our DFT code, r²SCAN single point with Bader charges (11 atoms, 250 k-points): 18 s on 4 vCPUs (AMD EPYC)."]}}